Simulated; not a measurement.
{"formula": "RbCeRuH6", "space_group": "F-43m", "property": "band gap", "method": {"name": "HSE06, without phonons or spin–orbit coupling", "program": "dft", "known_error": "We have no test on such magnets, and in our tests on 44 magnetic insulators of 3d metals HSE06 missed the measured gap by 0.7 eV on average."}, "notes": ["The least direct gap is taken within one spin.", "The remaining notes are on the crystal's structure and ground state.", "r²SCAN leaves the 4f electron of trivalent Ce at the Fermi level, which can make an insulator a metal. A partly filled 4f shell has several states in r²SCAN, and a calculation can end in one that is up to 0.1 eV per atom above the lowest.", "r²SCAN can choose the wrong magnetic order, or give one to a crystal that really has none."], "caution": "The crystal's structure or ground state is in some doubt; see the notes after the results.", "structure": {"cell": {"a": 7.646}, "sites": [["Rb", "4a", 0, 0, 0], ["Ce", "4b", 0.5, 0.5, 0.5], ["Ru", "4c", 0.25, 0.25, 0.25], ["H", "24g", 0.0252, 0.25, 0.25]], "relaxed_in": "r²SCAN", "starting_structure": "a calculated one, made by putting other elements into a structure from the Materials Project or the Crystallography Open Database and relaxing it with the learned potential PET-OMat"}, "values": {"band_gap_eV": 3.19, "gap_type": "indirect", "valence_top_at": "Γ", "conduction_bottom_at": "X", "least_direct_gap_eV": 3.37, "least_direct_gap_at": "W"}, "ground_state": {"method": "r²SCAN", "program": "dft", "energy_above_hull_meV_per_atom": 24, "band_gap_eV": 0.89, "magnetic_order": "ferromagnetic", "kind_of_order_is_decided_in_this_method": false}, "notes_on_the_results": {"notes": ["Both edges belong to the majority spin.", "The remaining notes are on the crystal's structure and ground state.", "The magnetic order is undecided, since the lowest states are too close to rank with confidence."]}, "run_times": {"this_property": ["HSE06 single point with band energies (9 atoms, 4×4×4 k-mesh, bands at 2 k-points, spin-polarised): 26 s on 16 vCPUs (AMD EPYC)."]}}